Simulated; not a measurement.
{"material": "amorphous SiO₂/largely crystalline HfO₂ with an oxide layer of 75% V and 25% W", "family": "dipole layers between amorphous silica and largely crystalline hafnia", "design": {"dopant": "W", "codopant": "V", "share": 75}, "added_cations_1e14_per_cm2": {"V": 5.44, "W": 1.81}, "method": "Learned potentials made this structure. NEP89 quenched the two films, and PET-MAD relaxed them, and then, with every mass set to 25 u, melted the middle of the stack at 5000 K, held it at 3200 K for 4.5 ps, cooled it to 1400 K in 9 ps and then to 100 K, and relaxed it. r²SCAN at 500 eV (PAW, Γ point, dipole correction) then relaxed it for up to 12 steps, towards 0.12 eV/Å. Atoms tagged 0 stayed where the potentials put them, and those tagged 2 moved as one body. The undoped stacks' and crystalline oxides' values were calculated beforehand in the DFT code, with the same PAW files. A threshold shift is the vacuum step of a blank, which is the same stack with a layer of HfO₂, less this stack's.", "check_against_measurements": "This method missed its check: for six elements, differences between mean shifts were 0.32 V off, where 0.25 was allowed and predicting no change gives 0.44. That supports a large change's direction, and not its size. The other quantities are unchecked. No measured shift was compared for V. No measured shift was compared for W.", "limits": "There is no silicon channel, gate metal or fixed charge, and the layer was put at the interface by hand. The potentials have no explicit long-range electrostatics. PET-MAD's energies favour large dipoles more than r²SCAN's do, so it probably exaggerates differences between layers. The slab's free faces can set its gap. The melt's height is fixed by an assumed volume for each oxide, which the added thickness mostly repeats.", "note": "This is one small glass. Its step scatters from glass to glass by 0.6 to 1.2 V, depending on the layer, so only the mean of many is a prediction. A state's shares are as the DFT code divides it among the atoms, and another division would give other shares.", "zero_of_the_shifts": "The blank only adds HfO₂ to HfO₂, which should shift nothing, yet its vacuum step lies 0.26 ± 0.05 V from that of the stack with no layer, for an unknown cause. So the zero of these shifts is unsure by about that much, and those from the blank were mostly more negative than the measured ones. This layer's mean shift is negative from the blank and positive from the stack with no layer, so the calculation doesn't show which way it moves a threshold.", "threshold_shift_of_all_cells_V": {"mean": -0.19, "standard_error": 0.072, "cells": 119, "mean_from_the_stack_with_no_layer": 0.081}, "r2SCAN": {"vacuum_step_hafnia_less_silica_eV": -0.845, "slab_gap_eV": 1.452, "highest_filled_state_shares": {"Si": 0.04, "O": 0.96, "Hf": 0.0, "V": 0.0, "W": 0.0}, "lowest_empty_state_shares": {"Si": 0.0, "O": 0.27, "Hf": 0.02, "V": 0.7, "W": 0.01}, "threshold_shift_V": 0.449, "largest_force_left_eV_per_angstrom": 0.321, "dopants": {"V": {"effective_coordination_number": 3.88, "oxygen_bond_angstrom": 1.718, "share_of_its_oxygens_on_Si": 0.14, "share_of_its_oxygens_on_Hf": 0.68}, "W": {"effective_coordination_number": 4.57, "oxygen_bond_angstrom": 1.849, "share_of_its_oxygens_on_Si": 0.18, "share_of_its_oxygens_on_Hf": 0.55}}, "Si_O_Si_bridges": 45, "oxygens_on_one_Si": 7, "O_O_bonds": 0}, "structure_from_the_learned_potentials": {"cell_angstrom": [10.5, 10.5, 31.0], "elements": "Si O O Si Si Si Si O O Si Si O Si O O O O O O Si O O Si O O O O Si O Si O Si O O O O O O Si O O O Si O Si O Si Si O Si O Si Si O O Si O O O O O O O Si O Si O O O O O O O O O O Hf O O O O O O Hf Hf O Hf Hf Hf Hf O Hf O O Hf Hf Hf O O O O O O Hf Hf O O O O O O O Hf O O Hf O O O O O Hf O Hf O O O O O O O Hf O Hf O Hf Hf O O O Hf O Hf Hf V O O O V O W O O O O O W V O O V O O V O O O O O O V O O", "tags": "11100111110010101000110110011010100010101011100001110010100110110111010111121121121111111211121121112122112111212211122121112212122112112111221111111111111111111111111111111", "positions_angstrom": [[0.615, 0.772, 14.565], [3.385, 4.692, 10.527], [3.133, 8.941, 11.95], [3.596, 3.694, 6.543], [5.059, 10.08, 8.363], [7.088, 4.982, 11.78], [1.88, 3.598, 14.028], [1.854, 10.257, 14.096], [2.235, 8.935, 16.692], [1.671, 8.26, 11.941], [6.963, 6.134, 8.13], [6.933, 4.547, 8.421], [9.667, 9.251, 10.65], [4.485, 0.013, 5.152], [5.515, 5.192, 11.621], [4.47, 0.942, 7.667], [1.007, 2.273, 14.215], [0.477, 1.61, 7.81], [4.698, 9.013, 7.215], [1.615, 8.083, 7.002], [2.634, 3.588, 12.635], [10.305, 5.598, 9.236], [4.222, 6.594, 6.496], [10.266, 5.882, 11.9], [7.772, 3.942, 10.709], [10.227, 4.294, 7.152], [6.672, 10.283, 8.529], [4.496, 9.405, 11.202], [4.898, 2.909, 12.126], [5.058, 1.201, 6.15], [7.497, 4.303, 13.222], [3.952, 9.093, 5.751], [9.912, 10.471, 9.629], [4.401, 7.62, 5.215], [2.312, 8.982, 5.793], [0.42, 6.954, 6.929], [0.91, 4.881, 14.132], [8.428, 6.353, 7.428], [3.019, 3.598, 9.408], [5.656, 6.439, 7.238], [0.397, 9.283, 11.74], [4.059, 3.789, 8.091], [4.77, 1.89, 10.903], [3.371, 2.128, 10.079], [7.168, 3.238, 9.36], [4.502, 2.638, 5.699], [7.608, 0.792, 7.63], [0.862, 3.185, 7.627], [8.03, 2.126, 8.502], [7.112, 7.793, 10.903], [9.745, 0.344, 13.862], [0.141, 6.55, 10.456], [9.959, 5.845, 7.668], [2.048, 3.235, 6.527], [8.116, 9.098, 11.167], [10.395, 0.1, 8.064], [6.906, 7.196, 9.392], [1.39, 3.783, 9.054], [3.802, 5.15, 5.894], [4.238, 9.534, 9.616], [4.913, 0.423, 11.594], [8.996, 0.065, 7.201], [9.782, 7.819, 9.926], [4.072, 4.345, 11.985], [0.916, 9.347, 7.803], [0.27, 6.17, 13.426], [5.927, 2.298, 9.836], [5.675, 8.338, 11.47], [6.688, 1.162, 6.314], [1.63, 7.187, 10.7], [2.917, 7.122, 7.411], [7.658, 6.515, 11.752], [3.616, 0.013, 21.653], [1.302, 1.021, 21.681], [0.687, 1.577, 18.955], [6.782, 0.38, 25.848], [7.146, 10.107, 21.015], [6.941, 8.97, 14.01], [8.712, 6.156, 24.207], [6.4, 10.228, 18.969], [8.025, 0.496, 16.784], [9.976, 4.116, 23.466], [9.296, 2.952, 20.934], [3.024, 8.814, 20.713], [9.85, 8.109, 20.18], [2.148, 7.458, 19.209], [8.182, 10.346, 14.888], [5.338, 6.255, 21.116], [0.106, 2.497, 22.366], [5.309, 5.956, 24.717], [9.183, 7.62, 22.113], [5.63, 2.388, 22.809], [5.598, 1.193, 16.782], [3.622, 9.548, 24.675], [6.264, 7.999, 18.527], [10.376, 6.069, 22.891], [7.648, 7.734, 23.501], [4.878, 8.076, 20.006], [9.515, 6.537, 14.412], [2.686, 10.321, 19.237], [6.694, 4.958, 25.691], [6.333, 8.8, 16.545], [0.414, 7.657, 23.971], [5.542, 9.999, 24.657], [6.936, 4.87, 17.559], [6.576, 8.526, 21.974], [7.456, 2.823, 23.758], [6.189, 6.254, 22.946], [1.012, 8.742, 21.265], [3.596, 7.7, 22.305], [2.034, 2.619, 23.592], [6.189, 6.026, 19.145], [2.786, 0.691, 23.42], [6.107, 8.027, 24.827], [5.671, 6.557, 14.991], [2.683, 1.602, 20.324], [6.531, 1.62, 21.012], [6.427, 0.412, 23.04], [4.668, 4.243, 23.694], [7.878, 8.207, 19.621], [3.555, 6.688, 25.219], [2.94, 4.144, 22.696], [0.25, 6.836, 16.886], [4.294, 2.712, 17.006], [8.59, 9.414, 24.118], [9.934, 0.948, 23.562], [2.928, 3.767, 15.365], [8.946, 2.543, 25.797], [6.223, 4.322, 21.292], [1.882, 5.782, 23.185], [4.502, 1.434, 24.244], [7.419, 3.205, 20.233], [7.566, 3.847, 15.907], [8.224, 1.072, 24.678], [10.324, 9.13, 18.567], [10.252, 9.473, 22.894], [8.348, 4.199, 24.892], [2.687, 5.424, 17.954], [3.937, 2.546, 21.66], [9.105, 9.995, 21.164], [2.505, 7.815, 23.975], [1.5, 9.746, 23.723], [1.111, 10.335, 17.926], [1.766, 5.305, 19.856], [6.931, 3.231, 14.459], [8.46, 4.272, 18.723], [7.868, 6.601, 17.006], [4.315, 7.465, 17.582], [9.362, 7.124, 16.08], [8.333, 1.717, 18.892], [9.915, 2.887, 18.458], [6.187, 2.955, 18.344], [0.531, 0.504, 16.151], [0.557, 4.256, 18.663], [9.846, 2.766, 16.774], [9.164, 8.774, 15.824], [4.164, 5.337, 15.118], [2.904, 9.95, 15.443], [1.586, 3.614, 21.083], [4.949, 4.713, 16.796], [6.901, 1.057, 17.905], [1.351, 7.406, 13.309], [3.306, 2.561, 18.622], [5.804, 8.299, 15.05], [3.898, 5.414, 13.354], [0.167, 6.177, 20.716], [5.284, 3.492, 14.707], [2.962, 6.496, 15.632], [3.568, 5.354, 20.923], [7.233, 1.552, 14.293], [2.723, 7.049, 17.568], [3.242, 0.919, 16.131], [4.288, 9.125, 14.754]]}, "structure_after_r2SCAN": {"cell_angstrom": [10.5, 10.5, 31.0], "elements": "Si O O Si Si Si Si O O Si Si O Si O O O O O O Si O O Si O O O O Si O Si O Si O O O O O O Si O O O Si O Si O Si Si O Si O Si Si O O Si O O O O O O O Si O Si O O O O O O O O O O Hf O O O O O O Hf Hf O Hf Hf Hf Hf O Hf O O Hf Hf Hf O O O O O O Hf Hf O O O O O O O Hf O O Hf O O O O O Hf O Hf O O O O O O O Hf O Hf O Hf Hf O O O Hf O Hf Hf V O O O V O W O O O O O W V O O V O O V O O O O O O V O O", "tags": "11100111110010101000110110011010100010101011100001110010100110110111010111121121121111111211121121112122112111212211122121112212122112112111221111111111111111111111111111111", "positions_angstrom": [[0.458, 1.217, 14.584], [3.414, 4.722, 10.554], [3.142, 9.139, 11.982], [3.596, 3.694, 6.543], [5.059, 10.08, 8.363], [7.15, 5.066, 11.797], [1.891, 3.964, 14.164], [1.775, 10.749, 14.32], [1.961, 9.604, 16.797], [1.688, 8.452, 11.902], [6.963, 6.134, 8.13], [6.933, 4.547, 8.421], [9.645, 9.349, 10.642], [4.485, 0.013, 5.152], [5.56, 5.248, 11.747], [4.47, 0.942, 7.667], [0.95, 2.72, 14.498], [0.477, 1.61, 7.81], [4.698, 9.013, 7.215], [1.615, 8.083, 7.002], [2.657, 3.773, 12.79], [10.351, 5.684, 9.246], [4.222, 6.594, 6.496], [10.3, 6.09, 11.919], [7.78, 4.0, 10.719], [10.227, 4.294, 7.152], [6.672, 10.283, 8.529], [4.524, 9.503, 11.208], [4.852, 2.982, 12.175], [5.058, 1.201, 6.15], [7.696, 4.498, 13.253], [3.952, 9.093, 5.751], [9.898, 10.554, 9.616], [4.401, 7.62, 5.215], [2.312, 8.982, 5.793], [0.42, 6.954, 6.929], [0.916, 5.238, 14.196], [8.428, 6.353, 7.428], [3.025, 3.628, 9.422], [5.656, 6.439, 7.238], [0.385, 9.433, 11.717], [4.059, 3.789, 8.091], [4.776, 1.977, 10.938], [3.37, 2.171, 10.116], [7.187, 3.255, 9.371], [4.502, 2.638, 5.699], [7.608, 0.792, 7.63], [0.862, 3.185, 7.627], [8.03, 2.126, 8.502], [7.102, 7.862, 10.872], [9.684, 0.82, 13.704], [0.176, 6.682, 10.437], [9.959, 5.845, 7.668], [2.048, 3.235, 6.527], [8.094, 9.172, 11.128], [10.395, 0.1, 8.064], [6.888, 7.219, 9.38], [1.39, 3.783, 9.054], [3.802, 5.15, 5.894], [4.238, 9.575, 9.628], [4.979, 0.503, 11.588], [8.996, 0.065, 7.201], [9.797, 7.927, 9.903], [4.08, 4.468, 12.054], [0.916, 9.347, 7.803], [0.283, 6.478, 13.422], [5.931, 2.369, 9.87], [5.678, 8.405, 11.483], [6.688, 1.162, 6.314], [1.657, 7.348, 10.686], [2.917, 7.122, 7.411], [7.686, 6.607, 11.718], [3.184, 0.613, 21.762], [0.898, 1.666, 21.828], [0.351, 2.143, 19.083], [6.365, 1.026, 25.983], [6.757, 10.78, 21.171], [6.958, 9.624, 14.261], [8.295, 6.802, 24.342], [5.932, 10.892, 19.136], [7.649, 0.86, 17.014], [9.559, 4.762, 23.601], [8.939, 3.537, 21.025], [2.564, 9.413, 20.831], [9.421, 8.746, 20.296], [1.79, 7.976, 19.284], [8.356, 10.914, 15.12], [4.957, 6.842, 21.239], [-0.291, 3.144, 22.528], [4.892, 6.602, 24.852], [8.768, 8.258, 22.239], [5.21, 3.035, 22.958], [5.286, 1.867, 16.888], [3.205, 10.194, 24.81], [5.767, 8.676, 18.74], [9.961, 6.723, 23.032], [7.231, 8.38, 23.636], [4.399, 8.63, 20.172], [9.566, 6.932, 14.426], [2.268, 10.9, 19.342], [6.277, 5.604, 25.826], [6.279, 9.037, 16.753], [-0.003, 8.303, 24.106], [5.125, 10.645, 24.792], [6.774, 5.517, 17.623], [6.181, 9.197, 22.097], [7.039, 3.469, 23.893], [5.757, 6.912, 23.066], [0.584, 9.366, 21.39], [3.148, 8.354, 22.445], [1.617, 3.265, 23.727], [5.917, 6.693, 19.15], [2.369, 1.337, 23.555], [5.69, 8.673, 24.962], [5.561, 7.16, 14.873], [2.297, 2.172, 20.46], [6.139, 2.284, 21.16], [6.01, 1.058, 23.175], [4.251, 4.889, 23.829], [7.478, 8.879, 19.715], [3.138, 7.334, 25.354], [2.523, 4.793, 22.848], [0.473, 7.36, 16.887], [4.038, 3.396, 17.254], [8.173, 10.06, 24.254], [9.517, 1.594, 23.698], [2.945, 4.233, 15.455], [8.53, 3.189, 25.932], [5.866, 4.989, 21.376], [1.466, 6.428, 23.32], [4.085, 2.08, 24.379], [7.04, 3.827, 20.348], [7.405, 4.374, 16.053], [7.807, 1.718, 24.813], [10.049, 9.707, 18.668], [9.841, 10.116, 23.034], [7.931, 4.845, 25.027], [2.532, 5.922, 18.136], [3.512, 3.15, 21.833], [8.712, 10.633, 21.288], [2.088, 8.461, 24.11], [1.084, 10.392, 23.858], [0.751, 10.946, 17.956], [1.397, 5.908, 19.998], [6.931, 3.695, 14.581], [8.164, 4.866, 18.892], [8.138, 6.857, 16.946], [3.921, 8.15, 17.66], [9.493, 7.524, 16.081], [7.97, 2.302, 19.024], [9.582, 3.474, 18.649], [5.888, 3.627, 18.463], [-0.114, 0.912, 16.101], [0.25, 4.839, 18.765], [9.524, 3.272, 16.971], [9.118, 9.127, 15.884], [4.132, 5.878, 15.036], [2.831, 10.558, 15.686], [1.171, 4.266, 21.249], [4.855, 5.307, 16.756], [6.575, 1.628, 18.028], [1.378, 7.676, 13.303], [3.019, 3.186, 18.842], [5.781, 8.874, 15.181], [3.781, 5.768, 13.272], [-0.211, 6.814, 20.822], [5.318, 4.144, 14.547], [2.903, 6.958, 15.64], [3.189, 5.964, 21.088], [7.225, 2.004, 14.583], [2.368, 7.508, 17.644], [2.826, 1.534, 16.468], [4.305, 9.822, 15.072]]}, "run_times": ["melt and quench of 2 cells with the learned potential PET-MAD, 64 runs (173 atoms): 3,516 to 6,441 s each on 4 vCPUs (AMD EPYC).", "r²SCAN relaxation, 128 runs (173 atoms): 107 to 1,546 s each on 16 vCPUs (AMD EPYC, Intel Xeon).", "HSE06 single point, 4 runs (173 atoms): 647 to 3,188 s each on 16 vCPUs (AMD EPYC, Intel Xeon)."]}